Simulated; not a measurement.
{"formula": "CsTmCdTe3", "space_group": "Cmcm", "property": "effective masses", "method": {"name": "r²SCAN+rVV10 without spin–orbit coupling or phonons, as the bare bands' conductivity masses, averaged over each edge's carriers at 300 K", "program": "Our DFT code and BoltzTraP2 26.3.1", "known_error": "We have no test with 4f electrons in the core, and in our tests against HSE06 with spin–orbit coupling, r²SCAN's mean masses were 8% off for the electrons of 12 semiconductors and 13% off for the holes of nine, which were mostly too light."}, "notes": ["A carrier's mass is the harmonic mean over directions.", "The distance to the next band is the least at one k-point, among the states within 0.1 eV of the edge.", "Spin–orbit coupling on its heavy atoms can change the masses markedly.", "Real 4f levels, which are left out, can lie within the gap, and then take the place of a band edge.", "Coordinates of k are in the reciprocal axes of the conventional cell.", "The remaining notes are on the crystal's structure and ground state.", "Tm is calculated as trivalent, with its 4f electrons held in the core, so their moment and levels are left out. Its PAW file is pslibrary's, regenerated with an added f projector that was set by agreement with VASP.", "Tm's empty 4f level may really lie below the conduction band, and narrow the gap.", "The gap in r²SCAN+rVV10 is typically 20 to 30% too narrow, by our tests.", "With spin–orbit coupling a gap in r²SCAN+rVV10 is usually too narrow, so it needn't be nearer the real one than the gap without.", "The ground state's values with spin–orbit coupling are our DFT code's without it, plus the changes that VASP finds in r²SCAN, since our DFT code can't add it with our PAW files that hold 4f electrons in the core."], "caution": "The crystal's structure or ground state is in some doubt; see the notes after the results.", "values": {"electron_mass_mₑ": 0.5, "electron_masses_by_direction_mₑ": {"along a": 0.21, "along c": 1.1, "along b": 3.5}, "electron_density_of_states_mass_mₑ": 0.82, "effective_density_of_conduction_states_at_300_K_per_cm3": 1.9e+19, "conduction_bottom_at": "zone-boundary point k = (0, 1, 0)", "distance_to_the_next_conduction_band_eV": 0.21, "hole_mass_mₑ": 0.49, "hole_masses_by_direction_mₑ": {"along a": 0.21, "along c": 0.96, "along b": 2.5}, "hole_density_of_states_mass_mₑ": 0.73, "effective_density_of_valence_states_at_300_K_per_cm3": 1.6e+19, "valence_top_at": "Γ", "distance_to_the_next_valence_band_eV": 0.06}, "structure": {"cell": {"a": 4.453, "b": 16.736, "c": 11.683}, "sites": [["Cs", "4c", 0, 0.2509, 0.25], ["Tm", "4a", 0, 0, 0], ["Cd", "4c", 0, 0.5418, 0.25], ["Te", "4c", 0, 0.9363, 0.25], ["Te", "8f", 0, 0.3766, 0.5427]], "relaxed_in": "r²SCAN+rVV10", "starting_structure": "a measured one from the Crystallography Open Database"}, "ground_state": {"method": "r²SCAN+rVV10", "program": "our DFT code", "energy_above_hull_meV_per_atom": 0, "magnetic_order_without_4f_moments": "none"}, "notes_on_the_results": {"notes": ["The remaining notes are on the crystal's structure and ground state.", "The ground state's band edges weren't searched for again with spin–orbit coupling, so its gap with that may be too wide."]}, "run_times": {"this_property": ["Our DFT code, r²SCAN+rVV10 single point with band energies, 6 runs (12 atoms, 24 k-points): from 8 s (bands at 28 k-points) to 29 s (bands at 215 k-points) on 16 vCPUs (AMD EPYC), summing to 2.2 min.", "BoltzTraP2, band interpolation and Boltzmann transport (12 atoms, 6 bands, 587 irreducible k-points): 11 s on 4 vCPUs (AMD EPYC).", "Together these used 35 vCPU-minutes."]}}